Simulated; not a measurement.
{"formula": "Li3Ta12O31", "space_group": "Pm", "property": "relaxed structure and formation energy", "method": {"name": "r²SCAN", "program": "dft", "known_error": "On oxides and halides in our tests, it missed measured formation enthalpies by 0.07 eV per atom and volumes by 1% on average. Its competing phases and elements may have used any of our builds. Put on one zero, their energies agreed within 0.13 meV per atom in nine of ten, but about one magnetic run in fifty ended in another state."}, "notes": ["A learned potential took the relaxation's first steps, and DFT finished it. No distortion of lower symmetry was looked for, except any that an order of spins or orbitals brings, so the crystal may be unstable against one.", "The values with spin–orbit coupling rest on a further run, with no atom moved. All the others leave it out.", "The hull is built from a list of measured and predicted phases of these elements, in the same method. Most of those were relaxed by a learned potential and then loosely by DFT, which in a few left the potential's cell as it was.", "In our tests the cohesive energies of 22 transition metals missed by 0.4 eV per atom on average, and a compound carries its elements' errors in proportion.", "A label such as Li1 counts that element's sites, in the structure's order.", "The formation energy is relative to bcc Li, bcc Ta and O₂ molecules."], "caution": "Some of these results are doubtful; see the notes after them.", "values": {"formation_energy_eV_per_atom": -2.978, "energy_above_hull_meV_per_atom": 61, "cohesive_energy_eV_per_atom": 7.07, "band_gap_eV": 0.0, "states_at_fermi_level_per_eV_per_atom": 0.009, "unenhanced_sommerfeld_coefficient_mJ_per_K2_per_mol_of_atoms": 0.02, "density_g_per_cm3": 7.6, "volume_Å3_per_atom": 12.77, "magnetic_order": "none", "formation_energy_with_spin_orbit_eV_per_atom": -2.974, "band_gap_with_spin_orbit_eV": 0.0, "states_at_fermi_level_with_spin_orbit_per_eV_per_atom": 0.009, "dimensions_of_bonding": 3, "is_polar": true, "nearest_neighbours_Å": {"Ta–O": 1.86, "Li–O": 1.95}, "neighbours": {"Li1 and Li2": "4 O at 1.95 to 2.13 Å [LiO₄, all to one side, with angles of 81 to 153°]", "Li3": "4 O (3 at 1.99 and 1 at 2.01 Å) [LiO₄, all to one side, with angles of 83, 118 and 154°]", "Ta1, Ta2, Ta6, Ta8 and Ta9": "6 O at 1.91 to 2.11 Å [TaO₆ octahedron, uneven bonds, angles 76 to 108°]", "Ta3, Ta4, Ta11 and Ta12": "6 O at 1.91 to 2.18 Å [TaO₆ octahedron, uneven bonds, angles 70 to 108°]", "Ta5 and Ta10": "7 O at 1.94 to 2.13 Å [TaO₇ pentagonal bipyramid]", "Ta7": "4 O at 1.86 to 2.02 Å [TaO₄ square, angles 77 to 106°]", "O1": "2 Ta at 1.94 Å and 2 Li at 2.11 and 2.13 Å", "O2, O6, O7 and O8": "2 Ta at 1.94 to 1.95 Å and 1 Li at 1.95 to 2.01 Å", "O3, O4, O5, O9, O10, O11, O14 and O15": "2 Ta at 1.93 to 1.96 Å (170 to 180° apart)", "O12, O13, O16, O17, O22, O23, O25 and O27": "3 Ta at 1.93 to 2.17 Å", "O18, O30 and O31": "2 Ta at 1.92 to 2.06 Å and 2 Li at 1.99 to 2.00 Å", "O19, O20, O21, O28 and O29": "2 Ta at 1.86 to 1.97 Å (153 to 154° apart)", "O24 and O26": "3 Ta at 1.93 to 2.18 Å"}, "shortest_distances_of_other_pairs_Å": {"Li–Ta": 2.9, "Ta–Ta": 3.23, "Li–Li": 3.87}, "lowest_mixture_of_other_formulas": [{"formula": "LiTa3O8", "space_group": "C2/c", "share_of_atoms": 0.73, "formation_energy_eV_per_atom": -3.04, "structure_is_from": "the Materials Project"}, {"formula": "Ta2O5", "space_group": "C2/c", "share_of_atoms": 0.213, "formation_energy_eV_per_atom": -3.09, "structure_is_by_analogy": true}, {"formula": "LiTa4O8", "space_group": "Cm", "share_of_atoms": 0.057, "formation_energy_eV_per_atom": -2.836, "structure_is_by_analogy": true}], "energy_above_that_mixture_meV_per_atom": 61}, "structure": {"cell": {"a": 8.974, "b": 3.874, "c": 16.893, "beta": 90.07}, "sites": [["Li", "1a", 0, 0, 0], ["Li", "1a", 0.0017, 0, 0.2299], ["Li", "1a", 0.3082, 0, 0.5029], ["Ta", "1b", 0.112, 0.5, 0.1146], ["Ta", "1b", 0.2027, 0.5, 0.6176], ["Ta", "1b", 0.3413, 0.5, 0.3054], ["Ta", "1b", 0.3431, 0.5, 0.923], ["Ta", "1b", 0.4766, 0.5, 0.114], ["Ta", "1b", 0.5514, 0.5, 0.4946], ["Ta", "1b", 0.5537, 0.5, 0.7327], ["Ta", "1b", 0.7576, 0.5, 0.2346], ["Ta", "1b", 0.758, 0.5, 0.9953], ["Ta", "1b", 0.8398, 0.5, 0.6141], ["Ta", "1b", 0.9689, 0.5, 0.4246], ["Ta", "1b", 0.9702, 0.5, 0.8072], ["O", "1a", 0.0947, 0, 0.1143], ["O", "1a", 0.2092, 0, 0.608], ["O", "1a", 0.3278, 0, 0.2984], ["O", "1a", 0.3429, 0, 0.9258], ["O", "1a", 0.4712, 0, 0.1133], ["O", "1a", 0.5323, 0, 0.4998], ["O", "1a", 0.7827, 0, 0.2303], ["O", "1a", 0.7823, 0, 0.9997], ["O", "1a", 0.8377, 0, 0.617], ["O", "1a", 0.9776, 0, 0.8023], ["O", "1a", 0.9833, 0, 0.4286], ["O", "1b", 0.0241, 0.5, 0.5416], ["O", "1b", 0.0274, 0.5, 0.6896], ["O", "1b", 0.1527, 0.5, 0.8701], ["O", "1b", 0.1561, 0.5, 0.3647], ["O", "1b", 0.2864, 0.5, 0.0391], ["O", "1b", 0.288, 0.5, 0.1869], ["O", "1b", 0.3352, 0.5, 0.5256], ["O", "1b", 0.353, 0.5, 0.6976], ["O", "1b", 0.4891, 0.5, 0.3865], ["O", "1b", 0.4933, 0.5, 0.8381], ["O", "1b", 0.5423, 0.5, 0.2338], ["O", "1b", 0.5428, 0.5, 0.9943], ["O", "1b", 0.6065, 0.5, 0.6163], ["O", "1b", 0.7055, 0.5, 0.1148], ["O", "1b", 0.7687, 0.5, 0.7346], ["O", "1b", 0.7693, 0.5, 0.4962], ["O", "1b", 0.8216, 0.5, 0.3426], ["O", "1b", 0.8211, 0.5, 0.8874], ["O", "1b", 0.9788, 0.5, 0.0252], ["O", "1b", 0.9794, 0.5, 0.204]], "relaxed_in": "r²SCAN", "before_relaxation": {"source": "a calculated one from the Alexandria database", "space_group": "Pm", "cell": {"a": 9.072, "b": 3.91, "c": 17.055, "beta": 90.05}, "sites": [["Li", "1a", 0, 0, 0], ["Li", "1a", 0.0018, 0, 0.2294], ["Li", "1a", 0.3114, 0, 0.5034], ["Ta", "1b", 0.1137, 0.5, 0.1145], ["Ta", "1b", 0.2037, 0.5, 0.6178], ["Ta", "1b", 0.3424, 0.5, 0.3058], ["Ta", "1b", 0.3443, 0.5, 0.9227], ["Ta", "1b", 0.477, 0.5, 0.1141], ["Ta", "1b", 0.5537, 0.5, 0.4949], ["Ta", "1b", 0.5556, 0.5, 0.7323], ["Ta", "1b", 0.7578, 0.5, 0.2344], ["Ta", "1b", 0.758, 0.5, 0.9956], ["Ta", "1b", 0.8418, 0.5, 0.6142], ["Ta", "1b", 0.9703, 0.5, 0.4244], ["Ta", "1b", 0.9716, 0.5, 0.8075], ["O", "1a", 0.0984, 0, 0.1142], ["O", "1a", 0.2096, 0, 0.6088], ["O", "1a", 0.3294, 0, 0.2992], ["O", "1a", 0.3443, 0, 0.9249], ["O", "1a", 0.4718, 0, 0.1133], ["O", "1a", 0.5361, 0, 0.4993], ["O", "1a", 0.7813, 0, 0.2307], ["O", "1a", 0.7807, 0, 0.9992], ["O", "1a", 0.8395, 0, 0.6169], ["O", "1a", 0.979, 0, 0.8029], ["O", "1a", 0.9841, 0, 0.428], ["O", "1b", 0.0259, 0.5, 0.5415], ["O", "1b", 0.0288, 0.5, 0.6898], ["O", "1b", 0.154, 0.5, 0.8701], ["O", "1b", 0.1574, 0.5, 0.3648], ["O", "1b", 0.2872, 0.5, 0.0387], ["O", "1b", 0.2888, 0.5, 0.1872], ["O", "1b", 0.3385, 0.5, 0.5268], ["O", "1b", 0.3557, 0.5, 0.6966], ["O", "1b", 0.4888, 0.5, 0.3872], ["O", "1b", 0.4932, 0.5, 0.8374], ["O", "1b", 0.5428, 0.5, 0.234], ["O", "1b", 0.5432, 0.5, 0.9942], ["O", "1b", 0.609, 0.5, 0.6163], ["O", "1b", 0.7053, 0.5, 0.1148], ["O", "1b", 0.7701, 0.5, 0.7349], ["O", "1b", 0.7713, 0.5, 0.4961], ["O", "1b", 0.8244, 0.5, 0.342], ["O", "1b", 0.8239, 0.5, 0.8881], ["O", "1b", 0.9778, 0.5, 0.0264], ["O", "1b", 0.9785, 0.5, 0.2027]]}}, "notes_on_the_results": {"notes": ["The states at the Fermi level are averaged over about 0.1 eV. The mesh of k-points doesn't resolve so few, so they and the Sommerfeld coefficient are only rough.", "Through their 4 O, Li1 and Li2 each share edges with 4 Ta, and corners with 3 Li (Li–O–Li 133 to 153°). Through its 4 O, Li3 shares edges with 4 Ta, and corners with 2 Li (Li–O–Li 154°). Through its 4 to 7 O, each Ta shares edges with 0 to 4 Li and 1 to 5 Ta, and corners with 2 to 6 Ta.", "No lower state came from starting with parallel or opposed spins."]}, "run_times": {"relaxation_and_ground_state": ["The learned potential PET-MAD, first guess at the structure, which DFT may not use (46 atoms): 36 s on 4 vCPUs (AMD EPYC).", "r²SCAN single point, 2 runs (46 atoms, spin-polarised): 20 s (36 k-points, light settings) and 22 s (16 k-points) on 16 vCPUs (AMD EPYC).", "r²SCAN single point, 11 runs (46 atoms): from 43 s to 3.8 min (both of those: 36 k-points, spin-polarised, light settings) on 4 vCPUs, summing to 18 min.", "r²SCAN single point, 3 runs (spin-polarised, light settings): from 4 s (46 atoms, 36 k-points) to 4 s (92 atoms, 24 k-points) on one H100 GPU, summing to 12 s.", "r²SCAN relaxation (46 atoms, 80 k-points, 7 steps): 79 s on 16 vCPUs (AMD EPYC).", "r²SCAN single point with band energies (46 atoms, 84 k-points, bands at 140 k-points): 6 s on one H100 GPU.", "r²SCAN single point with density of states (46 atoms, 32 k-points, 256-point k-mesh for the density of states): 82 s on 16 vCPUs (AMD EPYC).", "r²SCAN+SOC single point with density of states (46 atoms, 32 k-points, 256-point k-mesh for the density of states): 2.8 min on 16 vCPUs (AMD EPYC).", "Together these used 2.9 vCPU-hours and 18 s of an H100."]}}